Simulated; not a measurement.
{"formula": "LiPa2O5", "space_group": "C2/c", "property": "magnetic ground state among collinear orders", "method": {"name": "r²SCAN", "program": "dft", "known_error": "On compounds of Ce, Yb and the actinides in our tests, it told rightly whether a magnet has a net moment or is an antiferromagnet in 29 of 41, and gave moments to 30 of 43 that have no magnetic order. Its competing phases and elements may have used any of our builds. Put on one zero, their energies agreed within 0.13 meV per atom in nine of ten, but about one magnetic run in fifty ended in another state."}, "notes": ["The moments are spins alone, and a site's is that within a sphere whose radius is about 0.4 of its atom's shortest bond.", "The values with spin–orbit coupling rest on a further run, with no atom moved and the spins started along c. All the others leave it out.", "The polarisation is averaged over about 0.1 eV.", "Few compounds of Pa have been made, so a missing competing phase is likelier than usual.", "A partly filled 5f shell has several states in r²SCAN, and a calculation can end in one that is up to 0.1 eV per atom above the lowest, with another gap and another ranking of the magnetic orders.", "The moments on protactinium are the spins alone, without the orbital moment, which opposes the spin and is usually as large or larger. The real moments on protactinium, and their order, may be quite different, or they may vanish.", "r²SCAN can give a metal moments that are too large, or that the real one lacks, and can choose the wrong order."], "caution": "Some of these results are doubtful; see the notes after them.", "structure": {"cell": {"a": 12.393, "b": 5.297, "c": 5.842, "beta": 95.97}, "sites": [["Li", "4c", 0.25, 0.25, 0], ["Pa", "8f", 0.108, 0.235, 0.5635], ["O", "4e", 0, 0.062, 0.25], ["O", "8f", 0.0883, 0.385, 0.914], ["O", "8f", 0.2197, 0.0705, 0.3264]], "relaxed_in": "r²SCAN", "starting_structure": "a calculated one from the Alexandria database"}, "values": {"magnetic_order": "ferromagnetic", "kind_of_order_is_decided_in_this_method": false, "net_moment_μB_per_formula_unit": 1.0, "magnetisation_T": 0.12, "site_moments_μB": {"Pa": 0.39}, "spin_polarisation_at_fermi_level_percent": 100, "whole_band_gap_of_the_insulating_spin_eV": 3.74, "with_spin_orbit": {"sizes_of_spin_moments_μB": {"Pa": 0.3}, "net_spin_moment_μB_per_formula_unit": 0.78}, "without_it_on_the_same_k_points": {"sizes_of_spin_moments_μB": {"Pa": 0.39}, "net_spin_moment_μB_per_formula_unit": 1.0}, "list_of_orders": [{"order": "parallel spins", "energy_meV_per_magnetic_atom": 0}, {"order": "spins opposed in none of the Pa–Pa pairs at 3.62 Å, half at 3.67 Å, none at 4.05 Å, none at 4.31 Å and all at 4.75 Å", "energy_meV_per_magnetic_atom": 1.9}, {"order": "spins opposed in none of the Pa–Pa pairs at 3.62 Å, 1/4 at 3.67 Å, all at 4.05 Å, none at 4.31 Å and half at 4.75 Å", "energy_meV_per_magnetic_atom": 3.9}, {"order": "spins opposed in all of the Pa–Pa pairs at 3.62 Å, 1/4 at 3.67 Å, none at 4.05 Å, all at 4.31 Å and half at 4.75 Å", "energy_meV_per_magnetic_atom": 4.5}]}, "ground_state": {"method": "r²SCAN", "program": "dft", "energy_above_hull_meV_per_atom": 55}, "notes_on_the_results": {"notes": ["By their coarse meshes of k-points, the list's energies can be several meV off.", "The magnetic order is undecided, since the lowest states are too close to rank with confidence. One of them has opposed spins and no net moment, and the values are for another. The pairs that O bridges at over 140° are Pa–O–Pa at 4.75 Å (148°).", "This is the lowest state found from 13 collinear starts. The list's distances and energies, per Pa, are from rougher runs with fewer k-points, on the structure relaxed from parallel spins. With the full k-points, and relaxed only where that promised a gain, the best other state lies 1.9 meV per Pa higher. The list leaves out further states, from +4.9 up.", "It is a half-metal, with its gap in the minority spin. r²SCAN puts the filled 5f levels of protactinium too high and the empty ones too low, which can close a gap, and then makes its magnetic order and spin polarisation unreliable. Such salts are usually insulators, so the real crystal may well have a gap.", "Spin–orbit coupling takes the ground state's density of states at the Fermi level from 0.26 to 0.50 per eV per atom."]}}